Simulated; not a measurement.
{"formula": "SrFe2(SO3)4", "space_group": "P2/m", "property": "lattice thermal conductivity", "of": {"temperature_K": 600}, "method": {"name": "the phonons' Boltzmann equation with three-phonon, four-phonon and isotope scattering but none by spins, and wave-like tunnelling between branches, on forces from r²SCAN+U", "program": "The DFT code, phono3py 4.13 and FourPhonon 1.3, with our own scripts for the force constants", "known_error": "In our test of r²SCAN near 300 K on 7 crystals with such strongly damped phonons, it was typically a factor of 1.4 from the measured value, and mostly too low. None of those was a metal or a magnet, or held hydrogen."}, "notes": ["The crystal is taken as perfectly ordered, and any mixing of its elements on one kind of site, as in a solid solution, would usually lower the conductivity, and greatly if their masses differ widely.", "The conductivity is a mean over directions, for the perfect lattice as it is at 0 K, whether or not that survives to this temperature.", "The force constants were fitted to the forces in 38 randomly displaced supercells, with Born charges found by perturbation theory with PBEsol+U, on the crystal as relaxed in that, with a U of 3.5 eV on Fe.", "The strongest bonds set the cubic forces' share, which says little of a loosely held atom.", "The carriers' medians are weighted by the heat that each mode carries, and that of the free path needn't be the product of the other two. These medians follow whichever modes still carry the heat, so more scattering can raise them.", "Branches are counted from the lowest at each wavevector.", "The phonons' mesh has 441 wavevectors, and a listed mode's share of the heat is that of all its equivalent wavevectors together. The modes nearest Γ also stand for the longer waves that the mesh misses, so their shares, and those of the lowest frequencies, depend on the mesh. The four-phonon rates are sampled at random, so the lifetime and share of a mode that is scattered mostly that way can be far off.", "Tunnelling between branches is in the conductivity, and is left out of the shares of the heat and of the medians.", "An element's sites are numbered in the order in which the structure lists them.", "The heat capacity and the diffusivity too are the vibrations' alone.", "Wavevectors q are in the reciprocal axes of the conventional cell.", "The remaining notes are on the crystal's structure and ground state.", "In our tests on oxides, the gap in r²SCAN with a U missed measured ones by 0.5 eV on average, and was about as often too wide as too narrow.", "r²SCAN+U can choose the wrong magnetic order, or give one to a crystal that really has none."], "caution": "Some of these results are doubtful; see the notes after them.", "values": {"conductivity_W_per_m_K": 1.8, "conductivity_by_axis_W_per_m_K": {"a": 1.5, "b": 2.4, "c": 1.4}, "isotopically_pure_conductivity_W_per_m_K": 1.8, "conductivity_in_100_nm_grains_W_per_m_K": 1.6, "conductivity_by_axis_within_one_100_nm_grain_W_per_m_K": {"a": 1.3, "b": 2.2, "c": 1.2}, "frequency_below_which_heat_is_carried_in_100_nm_grains_cm-1": {"50%": 61, "90%": 245}, "percent_of_heat_by_the_lowest_three_branches_in_100_nm_grains": 61, "lattice_thermal_diffusivity_mm2_per_s": 0.65, "isochoric_heat_capacity_MJ_per_m3_K": 2.69, "heat_carriers": {"median_free_path_nm": 9.0, "median_speed_km_per_s": 3.0, "median_lifetime_ps": 2.8, "percent_of_heat_capacity_that_carries_half_the_heat": 0.67}, "frequency_below_which_heat_is_carried_cm-1": {"50%": 57, "90%": 216}, "percent_of_heat_by_frequency_cm-1": {"0 to 50": 41, "50 to 100": 32, "100 to 150": 11, "150 to 200": 5, "200 to 250": 3, "250 to 300": 2, "300 to 350": 1, "350 to 400": 0, "400 to 450": 0, "over 450": 5}, "percent_of_heat_by_branch": {"1": 22, "2": 26, "3": 20, "4": 2, "5": 3, "6": 4, "7 to 57": 25}, "modes_that_carry_the_most_heat": [{"branch": 2, "at": "q = (1/7, 0, 0)", "equivalent_wavevectors": 2, "frequency_cm-1": 20, "speed_km_per_s": 4.2, "lifetime_ps": 19, "percent_of_heat": 3.7}, {"branch": 3, "at": "q = (0, 1/9, 0)", "equivalent_wavevectors": 2, "frequency_cm-1": 52, "speed_km_per_s": 6.6, "lifetime_ps": 7.2, "percent_of_heat": 3.6}, {"branch": 3, "at": "q = (1/7, 1/9, 0)", "equivalent_wavevectors": 4, "frequency_cm-1": 58, "speed_km_per_s": 6.0, "lifetime_ps": 4.4, "percent_of_heat": 3.0}, {"branch": 2, "at": "q = (0, 0, 1/7)", "equivalent_wavevectors": 2, "frequency_cm-1": 20, "speed_km_per_s": 4.2, "lifetime_ps": 16, "percent_of_heat": 2.8}, {"branch": 3, "at": "q = (1/7, 0, 0)", "equivalent_wavevectors": 2, "frequency_cm-1": 35, "speed_km_per_s": 5.4, "lifetime_ps": 8.9, "percent_of_heat": 2.8}, {"branch": 3, "at": "q = (0, 0, 1/7)", "equivalent_wavevectors": 2, "frequency_cm-1": 33, "speed_km_per_s": 5.1, "lifetime_ps": 8.4, "percent_of_heat": 2.3}, {"branch": 2, "at": "q = (0, 1/9, 1/7)", "equivalent_wavevectors": 4, "frequency_cm-1": 34, "speed_km_per_s": 3.5, "lifetime_ps": 8.5, "percent_of_heat": 2.0}, {"branch": 1, "at": "q = (0, 1/9, 1/7)", "equivalent_wavevectors": 4, "frequency_cm-1": 28, "speed_km_per_s": 3.3, "lifetime_ps": 8.0, "percent_of_heat": 1.6}], "heat_capacity_weighted_anharmonic_linewidth_percent_of_frequency": 6.1, "cubic_forces_at_classical_thermal_displacements_percent_of_harmonic": 21, "four_phonon_percent_of_heat_carrying_phonons_scattering": 27, "tunnelling_percent_of_conductivity": 30}, "structure": {"cell": {"a": 7.029, "b": 5.217, "c": 7.137, "beta": 91.8}, "sites": [["Sr", "1a", 0, 0, 0], ["Fe", "1c", 0, 0, 0.5], ["Fe", "1e", 0.5, 0.5, 0], ["S", "2m", 0.3942, 0, 0.7779], ["S", "2n", 0.2012, 0.5, 0.3702], ["O", "2m", 0.2664, 0, 0.6024], ["O", "2n", 0.3671, 0.5, 0.2411], ["O", "4o", 0.077, 0.2665, 0.3049], ["O", "4o", 0.3193, 0.2274, 0.8967]], "relaxed_in": "r²SCAN+U (U = 2.5 eV on Fe)", "starting_structure": "a calculated one from the Open Quantum Materials Database"}, "ground_state": {"method": "r²SCAN+U", "program": "dft", "energy_above_hull_meV_per_atom": 158, "magnetic_order": "antiferromagnetic"}, "notes_on_the_results": {"notes": ["The forces are those of the antiferromagnetic state that was calculated, at 0 K. Its spins then have less symmetry than the crystal, so the fit averages the force constants over their domains, and misses the harmonic forces by 0.3%. Heat that the spins carry is left out, and so is their scattering of phonons. That scattering would lower the lattice's part, above all where the spins are disordered. In our test at 300 K, MnF₂, MnO and MnTe, and NiO and Fe₂O₃ with a U, came out at 0.7 to 1.4 times their measured conductivities, but Cr₂O₃ at 3.4 times.", "The conductivity would be 31% higher without four-phonon scattering, and unchanged in the relaxation-time approximation.", "Our own correction for the longest sound waves, which phono3py's mesh samples poorly, gives 11% of the conductivity.", "The grains' walls are taken to scatter every phonon. The conductivity in grains includes 0.53 W/(m K) of tunnelling, which was calculated again with the walls' scattering added to the modes' widths. The values by axis within one grain include tunnelling.", "Tunnelling isn't calculated again for the mean values without four-phonon scattering and with one isotope of each element, but is held at 0.53 W/(m K).", "By the fitted force constants, the lowest optical mode at Γ is 87 cm⁻¹, moving the atoms mostly along b, with 60% of its kinetic energy on Sr, 19% on O and 14% on S (13% on S1); and the lowest mode of the waves that double the cell, at q = (0, 0, 1/2), is 46 cm⁻¹, with 32% of its kinetic energy on Sr, 30% on O (15% on O4), 25% on S (16% on S1) and 13% on Fe (13% on Fe2). A mode can be low because its atoms are heavy, so these shares needn't show which atom is held most loosely.", "At 600 K its phonons are strongly damped. Heat then also shifts their frequencies, which is left out, and can change the value by a third or more.", "A separate calculation of its harmonic spectrum, by frozen waves, found no imaginary mode at its own wavevectors."]}, "run_times": {"this_property": ["Drawing of randomly displaced supercells: 2 s on 4 vCPUs (AMD EPYC).", "r²SCAN+U single point, 42 runs (spin-polarised): from 36 s (114 atoms, 4 k-points) to 5.0 min (190 atoms, 9 k-points) on 16 vCPUs (Intel Xeon), summing to 60 min.", "PBEsol+U single point, 2 runs (38 atoms, spin-polarised): 37 s (24 k-points) and 45 s (90 k-points) on 16 vCPUs (Intel Xeon).", "PBEsol+U relaxation (38 atoms, 24 k-points, spin-polarised, 6 steps): 41 s on 16 vCPUs (Intel Xeon).", "PBEsol+U single point with band energies, 3 runs (38 atoms, 90 k-points, spin-polarised): from 76 s (bands at 15 k-points) to 2.2 min (bands at 77 k-points) on 16 vCPUs (Intel Xeon), summing to 5.2 min.", "PBEsol+U DFPT permittivity and Born charges with their ground state (38 atoms, 36 k-points, further k-points of its own for the field's response, spin-polarised): 1.9 min on 16 vCPUs (Intel Xeon).", "phono3py and FourPhonon, phonon Boltzmann transport with three-phonon scattering and randomly sampled four-phonon processes, after a fit of force constants to given forces (19 atoms, 441 three-phonon q-points): 7.4 min on 16 vCPUs (Intel Xeon).", "Together these used 20 vCPU-hours."]}}